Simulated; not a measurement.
{"formula": "TlCaInSe3", "space_group": "Cmcm", "property": "electric field gradients and quadrupole couplings", "method": {"name": "r²SCAN+rVV10", "program": "dft", "known_error": "In our tests on 74 crystals, 83 quadrupole couplings of various elements lay typically 10% from the measured ones, and within 25% four times in five, though small ones can be far off."}, "notes": ["The gradients are for atoms at rest. Vzz is the tensor's principal value of largest size. A coupling is the size of eQVzz/h, for the isotope's tabulated quadrupole moment Q (Stone, IAEA, INDC(NDS)-0833, 2021). A site's number counts its element's sites in the structure's order.", "Spin–orbit coupling is left out, which can move the gradients at and beside Tl and In. In our tests it moved some heavy elements' by next to nothing, and Bi's in Bi₂Se₃ by over half.", "We haven't compared a gradient at Tl with measurement, so the known error doesn't cover it.", "The remaining notes are on the crystal's structure and ground state.", "The gap in r²SCAN+rVV10 is typically 20 to 30% too narrow, by our tests."], "structure": {"cell": {"a": 4.229, "b": 14.478, "c": 11.388}, "sites": [["Tl", "4c", 0, 0.2491, 0.25], ["Ca", "4a", 0, 0, 0], ["In", "4c", 0, 0.5405, 0.25], ["Se", "4c", 0, 0.928, 0.25], ["Se", "8f", 0, 0.3647, 0.5626]], "relaxed_in": "r²SCAN+rVV10", "starting_structure": "a calculated one from the Alexandria database"}, "values": {"sites": {"Tl": {"Vzz_1e21_V_per_m2": -3.31, "asymmetry": 0.01}, "Ca": {"Vzz_1e21_V_per_m2": 1.79, "asymmetry": 0.0, "isotope": "43Ca", "quadrupole_coupling_size_MHz": 1.76, "highest_NQR_line_MHz": 0.378}, "In": {"Vzz_1e21_V_per_m2": -11.4, "asymmetry": 0.35, "Vzz_axis": "along c", "isotope": "115In", "quadrupole_coupling_size_MHz": 212, "highest_NQR_line_MHz": 35.0}, "Se1": {"Vzz_1e21_V_per_m2": -20.2, "asymmetry": 0.66}, "Se2": {"Vzz_1e21_V_per_m2": 25.2, "asymmetry": 0.1}}}, "ground_state": {"method": "r²SCAN+rVV10", "program": "dft", "energy_above_hull_meV_per_atom": 74, "magnetic_order": "none"}, "notes_on_the_results": {"notes": ["By Löwdin's projections, In's p orbital along the axis of Vzz holds 0.63 electrons, and the two across it 0.55 each on average. These counts move charge from anions to cations, so they compare only between sites with like neighbours, and to about 0.03 electron. In our tests an imbalance of under 0.2 electron followed the gradient poorly."]}, "run_times": {"this_property": ["r²SCAN+rVV10 single point with electric field gradients (12 atoms, 108 k-points): 15 s on 4 vCPUs (AMD EPYC).", "r²SCAN+rVV10 single point (12 atoms, 108 k-points): 19 s on 4 vCPUs (AMD EPYC).", "Together these used 2.3 vCPU-minutes."]}}